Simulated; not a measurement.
{"formula": "PbTe2", "space_group": "Pnnm", "property": "Bader charges", "method": {"name": "r²SCAN+rVV10, with Bader's analysis of the density", "program": "our DFT code", "known_error": "In our tests on over 100 crystals, our DFT code's and VASP's mean charges of an element differed by 0.01 e in the median, and by about 0.3 e at most, in perchlorates, where our DFT code's match a calculation with all the electrons."}, "notes": ["A Bader charge is not an oxidation state: in a salt it's usually smaller, and in an alloy it also counts how the atoms share the space.", "Our own script averages the atoms' charges, and gives any maximum of the density on a bond between two like atoms of a non-metal or metalloid to those atoms.", "The values leave out spin–orbit coupling.", "The remaining notes are on the crystal's structure and ground state.", "Without spin–orbit coupling, the gap in r²SCAN+rVV10 of a compound of Pb, Bi or Po can be far wider than the real one, as it is in PbTe and Bi₂Te₃.", "With spin–orbit coupling a gap in r²SCAN+rVV10 is usually too narrow, so it needn't be nearer the real one than the gap without."], "structure": {"cell": {"a": 6.124, "b": 7.969, "c": 4.711}, "sites": [["Pb", "2a", 0, 0, 0], ["Te", "4g", 0.1666, 0.3838, 0]], "relaxed_in": "r²SCAN+rVV10", "starting_structure": "a calculated one from the Alexandria database"}, "values": {"mean_charges_e": {"Pb": 0.75, "Te": -0.37}, "mean_basin_volumes_Å3": {"Pb": 28.7, "Te": 43.1}}, "ground_state": {"method": "r²SCAN+rVV10", "program": "our DFT code", "energy_above_hull_meV_per_atom": 108, "magnetic_order": "none"}, "notes_on_the_results": {"notes": ["The remaining notes are on the crystal's structure and ground state.", "Another structure of this formula, one built by analogy with a form of PbSe₂, in space group I4/mcm, lies 58 meV per atom below the crystal."]}, "run_times": {"this_property": ["Our DFT code, r²SCAN+rVV10 single point with Bader charges (6 atoms, 168 k-points): 19 s on 4 vCPUs (AMD EPYC)."]}}